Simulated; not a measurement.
{"material": "amorphous SiO₂/largely crystalline HfO₂ with an oxide layer of 75% Yb and 25% Ba", "family": "dipole layers between amorphous silica and largely crystalline hafnia", "design": {"dopant": "Ba", "codopant": "Yb", "share": 75}, "added_cations_1e14_per_cm2": {"Ba": 1.81, "Yb": 5.44}, "method": "Learned potentials made this structure. NEP89 quenched the two films, and PET-MAD relaxed them, and then, with every mass set to 25 u, melted the middle of the stack at 5000 K, held it at 3200 K for 4.5 ps, cooled it to 1400 K in 9 ps and then to 100 K, and relaxed it. r²SCAN in VASP at 420 eV (PAW, Γ point, dipole correction) then relaxed it for up to 12 steps, towards 0.12 eV/Å. Atoms tagged 0 stayed where the potentials put them, and those tagged 2 moved as one body. A threshold shift is the vacuum step of a blank, which is the same stack with a layer of HfO₂, less this stack's. The learned potential is poor for open 4f shells, so it melted Lu in place of Yb, and only the DFT relaxation tells the two apart. There Yb is trivalent, with its 4f electrons held in the core, so their levels are left out of the gap. Our DFT code has no PAW file of Eu, Gd or Yb with 4f in the core, so VASP calculated these cells. The undoped ones are our DFT code's.", "check_against_measurements": "This method missed its check: for six elements, differences between mean shifts were 0.32 V off, where 0.25 was allowed and predicting no change gives 0.44. That supports a large change's direction, and not its size. The other quantities are unchecked. No measured shift was compared for Ba. No measured shift was compared for Yb.", "limits": "There is no silicon channel, gate metal or fixed charge, and the layer was put at the interface by hand. The potentials have no explicit long-range electrostatics. PET-MAD's energies favour large dipoles more than r²SCAN's do, so it probably exaggerates differences between layers. The slab's free faces can set its gap. The melt's height is fixed by an assumed volume for each oxide, which the added thickness mostly repeats.", "note": "This is one small glass. Its step scatters from glass to glass by 0.6 to 1.2 V, depending on the layer, so only the mean of many is a prediction. A state's shares are of its weight inside VASP's PAW spheres, and another division would give other shares.", "zero_of_the_shifts": "The blank only adds HfO₂ to HfO₂, which should shift nothing, yet its vacuum step lies 0.26 ± 0.05 V from that of the stack with no layer, for an unknown cause. So the zero of these shifts is unsure by about that much, and those from the blank were mostly more negative than the measured ones.", "threshold_shift_of_all_cells_V": {"mean": -0.688, "standard_error": 0.084, "cells": 128, "mean_from_the_stack_with_no_layer": -0.423}, "r2SCAN": {"vacuum_step_hafnia_less_silica_eV": 0.397, "slab_gap_eV": 3.394, "highest_filled_state_shares": {"O": 0.92, "Si": 0.0, "Hf": 0.05, "Yb": 0.04, "Ba": 0.0}, "lowest_empty_state_shares": {"O": 0.52, "Si": 0.35, "Hf": 0.01, "Yb": 0.1, "Ba": 0.03}, "threshold_shift_V": -0.944, "largest_force_left_eV_per_angstrom": 0.3, "dopants": {"Ba": {"effective_coordination_number": 6.28, "oxygen_bond_angstrom": 2.765, "share_of_its_oxygens_on_Si": 0.92, "share_of_its_oxygens_on_Hf": 0.0}, "Yb": {"effective_coordination_number": 4.98, "oxygen_bond_angstrom": 2.167, "share_of_its_oxygens_on_Si": 0.48, "share_of_its_oxygens_on_Hf": 0.48}}, "Si_O_Si_bridges": 42, "oxygens_on_one_Si": 12, "O_O_bonds": 0}, "structure_from_the_learned_potentials": {"cell_angstrom": [10.5, 10.5, 29.0], "elements": "O O Si Si O O O O O Si O O O Si Si Si O O Si O Si O O Si O Si O Si O O O O O O O Si Si O Si O Si Si Si O O O Si Si O Si O O O O Si O O Si O O O O O O Si O O O O O Si O Hf O O O O Hf Hf Hf O O O O O Hf O Hf O Hf O O O O Hf Hf O O Hf O O O Hf Hf Hf O O O O Hf O O Hf O O Hf Hf O O O O O O O O Hf O Hf O O O O Hf O O O Hf Hf O Hf O O Hf O Yb O O O O Yb O O O Ba O Ba O Yb O Yb Yb Yb O", "tags": "0101110001010011111010110011101101100000001000010100000110111011010100112212122211112121211122221212111212221122211211221221111211121221222112121111111111111111111", "positions_angstrom": [[4.548, 9.423, 6.161], [9.662, 3.756, 9.247], [1.286, 8.733, 8.771], [1.382, 1.538, 9.861], [5.348, 1.228, 15.419], [2.94, 0.863, 10.145], [8.358, 1.677, 8.332], [8.595, 7.397, 7.625], [8.01, 4.345, 7.437], [4.135, 6.431, 10.178], [7.079, 8.586, 5.672], [0.126, 0.85, 10.657], [4.397, 6.359, 8.548], [4.321, 5.8, 7.052], [6.135, 7.795, 14.74], [3.211, 8.88, 15.269], [9.279, 8.841, 10.079], [8.341, 3.862, 13.922], [7.405, 3.336, 12.704], [0.946, 1.65, 8.314], [9.369, 7.432, 9.108], [2.76, 8.645, 8.083], [5.776, 1.181, 9.563], [3.103, 4.486, 14.017], [8.089, 6.135, 5.446], [7.242, 4.876, 6.092], [6.588, 9.203, 14.063], [4.244, 1.784, 9.64], [6.211, 1.85, 18.149], [6.336, 0.711, 5.19], [3.69, 7.818, 10.818], [2.927, 5.334, 10.564], [6.229, 2.314, 7.229], [3.952, 5.676, 13.264], [1.761, 5.115, 14.62], [0.662, 1.818, 6.703], [0.393, 9.435, 6.096], [3.767, 2.085, 8.164], [6.037, 2.273, 5.632], [2.039, 2.406, 6.127], [8.977, 3.139, 7.901], [6.831, 1.205, 8.23], [10.394, 9.74, 10.957], [0.237, 0.528, 5.797], [6.647, 10.227, 7.609], [4.456, 2.57, 5.491], [3.451, 2.866, 6.746], [9.271, 4.673, 10.56], [1.895, 8.942, 5.654], [2.832, 3.805, 11.083], [9.952, 2.892, 6.618], [6.951, 3.549, 5.12], [3.434, 4.455, 7.028], [9.718, 8.455, 5.503], [8.378, 7.651, 6.038], [4.226, 3.043, 10.657], [1.605, 3.042, 10.378], [3.227, 8.516, 6.509], [10.419, 4.893, 11.679], [7.169, 1.754, 12.799], [3.449, 9.642, 16.666], [3.613, 6.975, 6.182], [8.03, 3.882, 11.272], [5.444, 5.933, 11.042], [6.135, 9.835, 6.111], [8.849, 6.172, 9.976], [0.512, 7.299, 8.947], [9.907, 5.855, 14.73], [0.296, 9.447, 7.709], [5.799, 5.492, 6.486], [5.475, 5.627, 12.645], [1.334, 9.252, 10.286], [1.45, 0.112, 22.35], [5.285, 8.866, 21.871], [6.934, 5.438, 18.438], [0.082, 0.116, 23.823], [3.831, 10.425, 19.512], [9.287, 1.862, 23.451], [1.45, 7.112, 22.349], [9.287, 8.86, 23.453], [8.224, 0.526, 16.366], [1.057, 2.098, 18.162], [6.522, 7.215, 20.226], [6.661, 3.759, 16.459], [5.33, 7.115, 23.829], [0.023, 5.485, 19.685], [8.142, 0.112, 23.879], [5.182, 5.312, 19.621], [2.562, 1.862, 22.067], [4.937, 1.752, 19.767], [0.152, 2.026, 14.43], [10.473, 9.478, 12.533], [0.083, 7.115, 23.824], [8.142, 3.613, 23.878], [4.035, 8.861, 23.454], [6.699, 7.112, 22.355], [3.864, 3.597, 15.053], [0.035, 5.368, 21.866], [2.207, 0.041, 17.934], [7.81, 1.862, 22.067], [1.206, 7.075, 20.3], [1.231, 3.68, 20.242], [7.66, 3.476, 18.351], [1.45, 3.612, 22.35], [2.571, 3.678, 18.579], [8.141, 7.111, 23.88], [5.33, 0.114, 23.828], [7.811, 5.363, 22.066], [2.989, 9.923, 13.97], [5.015, 8.705, 19.757], [7.813, 8.862, 22.067], [5.331, 3.614, 23.829], [4.034, 5.362, 23.456], [6.433, 3.498, 20.154], [0.962, 0.226, 16.299], [4.035, 1.861, 23.456], [4.966, 2.787, 16.492], [3.865, 3.537, 20.128], [0.036, 8.866, 21.867], [5.284, 5.367, 21.872], [4.085, 7.009, 19.503], [0.082, 3.614, 23.822], [2.89, 3.613, 23.878], [9.218, 7.016, 19.846], [1.275, 8.811, 18.22], [10.393, 2.099, 19.817], [9.234, 3.887, 19.694], [6.699, 0.111, 22.356], [3.591, 1.976, 17.931], [6.951, 7.186, 15.98], [6.289, 8.871, 18.155], [2.89, 0.112, 23.878], [7.778, 7.32, 18.419], [0.035, 1.867, 21.865], [2.563, 8.862, 22.063], [1.264, 5.201, 18.038], [9.286, 5.362, 23.452], [6.698, 3.613, 22.355], [5.284, 1.868, 21.872], [7.443, 0.083, 18.235], [8.811, 1.575, 18.718], [2.889, 7.112, 23.877], [0.06, 8.707, 19.74], [2.562, 5.362, 22.065], [10.471, 4.078, 13.691], [2.533, 3.654, 12.678], [8.838, 9.239, 18.732], [4.258, 4.569, 17.885], [0.84, 0.183, 20.102], [9.995, 1.818, 16.52], [4.508, 7.945, 14.923], [6.429, 0.179, 20.18], [6.333, 6.705, 13.48], [4.775, 9.734, 12.111], [5.98, 4.128, 12.875], [1.477, 7.093, 12.46], [9.292, 6.559, 17.289], [7.062, 0.656, 14.61], [1.808, 8.025, 15.177], [0.977, 0.087, 14.236], [8.11, 5.292, 15.736], [0.717, 6.467, 16.279], [9.149, 3.722, 16.929]]}, "structure_after_r2SCAN": {"cell_angstrom": [10.5, 10.5, 29.0], "elements": "O O Si Si O O O O O Si O O O Si Si Si O O Si O Si O O Si O Si O Si O O O O O O O Si Si O Si O Si Si Si O O O Si Si O Si O O O O Si O O Si O O O O O O Si O O O O O Si O Hf O O O O Hf Hf Hf O O O O O Hf O Hf O Hf O O O O Hf Hf O O Hf O O O Hf Hf Hf O O O O Hf O O Hf O O Hf Hf O O O O O O O O Hf O Hf O O O O Hf O O O Hf Hf O Hf O O Hf O Yb O O O O Yb O O O Ba O Ba O Yb O Yb Yb Yb O", "tags": "0101110001010011111010110011101101100000001000010100000110111011010100112212122211112121211122221212111212221122211211221221111211121221222112121111111111111111111", "positions_angstrom": [[4.548, 9.423, 6.161], [9.778, 3.809, 9.131], [1.286, 8.733, 8.771], [1.394, 1.554, 9.848], [5.803, 1.079, 14.864], [2.938, 0.883, 10.156], [8.358, 1.677, 8.332], [8.595, 7.397, 7.625], [8.01, 4.345, 7.437], [4.176, 6.454, 10.173], [7.079, 8.586, 5.672], [0.133, 0.886, 10.65], [4.397, 6.359, 8.548], [4.321, 5.8, 7.052], [6.518, 7.742, 14.44], [3.549, 8.874, 14.924], [9.259, 8.887, 10.021], [8.538, 3.825, 13.582], [7.569, 3.259, 12.416], [0.946, 1.65, 8.314], [9.369, 7.461, 9.093], [2.76, 8.645, 8.083], [5.768, 1.18, 9.548], [3.221, 4.375, 13.929], [8.089, 6.135, 5.446], [7.242, 4.876, 6.092], [7.049, 9.017, 13.577], [4.24, 1.799, 9.643], [6.502, 1.774, 17.642], [6.336, 0.711, 5.19], [3.723, 7.852, 10.764], [2.947, 5.381, 10.52], [6.229, 2.314, 7.229], [4.144, 5.536, 13.237], [1.944, 5.021, 14.62], [0.662, 1.818, 6.703], [0.393, 9.435, 6.096], [3.767, 2.085, 8.164], [6.037, 2.273, 5.632], [2.039, 2.406, 6.127], [8.977, 3.139, 7.901], [6.831, 1.205, 8.23], [10.367, 9.775, 10.914], [0.237, 0.528, 5.797], [6.647, 10.227, 7.609], [4.456, 2.57, 5.491], [3.451, 2.866, 6.746], [9.341, 4.714, 10.433], [1.895, 8.942, 5.654], [2.824, 3.852, 10.997], [9.952, 2.892, 6.618], [6.951, 3.549, 5.12], [3.434, 4.455, 7.028], [9.718, 8.455, 5.503], [8.378, 7.651, 6.038], [4.229, 3.093, 10.603], [1.623, 3.079, 10.276], [3.227, 8.516, 6.509], [10.506, 4.913, 11.518], [7.464, 1.663, 12.362], [3.761, 9.605, 16.334], [3.613, 6.975, 6.182], [8.062, 3.904, 10.992], [5.499, 5.952, 11.005], [6.135, 9.835, 6.111], [8.839, 6.204, 9.928], [0.512, 7.299, 8.947], [10.141, 5.972, 14.387], [0.296, 9.447, 7.709], [5.799, 5.492, 6.486], [5.635, 5.47, 12.563], [1.319, 9.29, 10.264], [1.735, 0.082, 21.798], [5.57, 8.836, 21.319], [7.231, 5.387, 17.922], [0.367, 0.086, 23.271], [4.102, 10.387, 19.068], [9.572, 1.831, 22.898], [1.734, 7.082, 21.797], [9.572, 8.83, 22.901], [8.562, 0.42, 15.937], [1.359, 2.074, 17.68], [6.782, 7.182, 19.696], [6.884, 3.703, 15.977], [5.615, 7.085, 23.277], [0.237, 5.487, 19.125], [8.427, 0.081, 23.326], [5.45, 5.271, 19.074], [2.847, 1.832, 21.514], [5.212, 1.714, 19.265], [0.31, 1.98, 14.052], [10.442, 9.484, 12.478], [0.368, 7.085, 23.271], [8.427, 3.582, 23.325], [4.319, 8.83, 22.902], [6.984, 7.082, 21.803], [3.926, 3.25, 14.754], [0.32, 5.338, 21.314], [2.457, -0.0, 17.56], [8.095, 1.832, 21.514], [1.468, 7.036, 19.742], [1.504, 3.663, 19.709], [7.916, 3.424, 17.857], [1.734, 3.582, 21.797], [2.866, 3.638, 18.066], [8.426, 7.081, 23.328], [5.615, 0.084, 23.275], [8.096, 5.333, 21.514], [3.289, 9.922, 13.64], [5.27, 8.668, 19.236], [8.098, 8.831, 21.515], [5.616, 3.584, 23.277], [4.319, 5.331, 22.903], [6.71, 3.447, 19.608], [1.284, 0.223, 15.879], [4.32, 1.831, 22.904], [5.306, 2.558, 16.008], [4.148, 3.502, 19.614], [0.32, 8.836, 21.314], [5.569, 5.337, 21.32], [4.375, 6.97, 18.953], [0.367, 3.583, 23.269], [3.174, 3.583, 23.325], [9.457, 7.03, 19.488], [1.504, 8.736, 17.666], [10.679, 2.113, 19.311], [9.514, 3.844, 19.148], [6.984, 0.081, 21.803], [3.896, 1.898, 17.467], [7.382, 7.273, 15.716], [6.567, 8.858, 17.69], [3.175, 0.082, 23.326], [8.054, 7.296, 18.032], [0.32, 1.837, 21.312], [2.848, 8.832, 21.511], [1.59, 5.164, 17.579], [9.571, 5.332, 22.899], [6.983, 3.582, 21.803], [5.568, 1.837, 21.319], [7.735, 0.025, 17.778], [9.099, 1.532, 18.236], [3.174, 7.082, 23.324], [0.324, 8.653, 19.232], [2.847, 5.332, 21.512], [10.66, 4.076, 13.494], [2.482, 3.7, 12.572], [9.124, 9.178, 18.219], [4.558, 4.517, 17.382], [1.159, 0.138, 19.523], [10.256, 1.749, 16.142], [4.904, 8.011, 14.563], [6.722, 0.16, 19.664], [6.637, 6.401, 13.432], [5.079, 9.69, 11.897], [6.096, 3.938, 12.651], [1.5, 7.104, 12.378], [9.664, 6.362, 17.104], [7.564, 0.478, 14.124], [2.2, 7.95, 14.798], [1.27, 0.108, 13.876], [8.352, 5.287, 15.37], [1.014, 6.524, 15.998], [9.403, 3.66, 16.4]]}, "run_times": ["melt and quench of 2 cells with the learned potential PET-MAD, 64 runs (163 atoms): 3,443 to 9,035 s each on 4 vCPUs (AMD EPYC, Intel Xeon).", "r²SCAN relaxation in VASP, 128 runs (163 atoms): 1,469 to 5,126 s each on 16 vCPUs (AMD EPYC, Intel Xeon).", "HSE06 single point in VASP, 4 runs (163 atoms): 1,320 to 2,649 s each on 16 vCPUs (AMD EPYC, Intel Xeon)."]}